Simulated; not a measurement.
{"molecule": "YCl2Br", "what": "How bromodichloroyttrium ionises, takes up an electron and breaks into ions, in the gas", "formula": "BrCl2Y", "about": "Each species is calculated as one molecule in vacuum, in its lowest form found. Molecules are chosen to fill series, and some have never been made.", "series": ["The ions of MCl2Br, in the gas", "The ions of YCl2X, in the gas", "The ions of YCl₃₋ₙBrₙ, in the gas", "Ions by the loss of Cl from MCl2Br, in the gas", "Ions by the loss of Cl from YCl2X, in the gas", "Ions by the loss of Br from MCl2Br, in the gas", "Ions by the loss of X from YCl2X, in the gas"], "method": {"program": "PySCF 2.15.1, with density fitting. Our own code converges most of its orbitals, by direct minimisation, moves the atoms, and does some of its sums in a faster order.", "structures": "Relaxed in ωB97X-D3(BJ) and def2-TZVP (def2-SVP on C and H past 12 atoms), with core potentials beyond Kr, and with diffuse s and p functions for an anion. Differences of its forces gave the harmonic vibrations. Hirshfeld's charges and spins rest on spherical, spin-restricted Hartree–Fock atoms in their ground configurations, with fractional fillings.", "search": "A neutral's shapes, conformers and spins were searched with the learned potential OrbMol-v2, and then with DFT. Each ion was relaxed in its likely spins, first in def2-SVP, from the neutral's structure, from forms that the potential proposed and, with up to 8 atoms, from stretched and bent ones. It's the lowest form that any start reached, even if its bonds changed. Other isomers weren't searched for, and may lie lower.", "energies": "Differences of single points on those structures, with all electrons and scalar relativity (X2C), in x2c-TZVPPall with diffuse s, p and d functions (on H, x2c-TZVPall with a diffuse s). Each electronic state is the lowest found in ωB97X-D3(BJ), and the other methods start from it. Open shells are unrestricted, and so is a singlet where that was found to lower it. The main method is ωB97M-V, whose VV10 term is added after convergence, and B2GP-PLYP is a double hybrid. Each species has the spin that is lowest in ωB97M-V, unless all three other functionals put another lower. PBE0, and r²SCAN more so, tend to spread a hole or an extra electron too widely, which makes such ions too stable. An anion counts only if it holds its electron, in ωB97M-V and at its own structure, since the energy of one that doesn't depends on the basis.", "CCSD(T)": "On BHandHLYP's determinant of the same state, in x2c-QZVPPall with diffuse s to f functions (on H, x2c-TZVPPall with diffuse s and p). The empty orbitals are cut to the natural ones with fillings over about 10⁻⁴, and MP2 adds the rest. The valence is correlated, with the outer core of groups 1 to 12 and the filled d shell of groups 13 and 14. It isn't extrapolated to a complete basis.", "shared_terms": "Every method's value includes the same spin–orbit shift, from two-component X2C with Boettger's screening, in a split-valence basis, with 30% exact and 70% non-collinear Slater exchange, whose spin part is scaled where a transition metal's spin would otherwise change. In tests that scaling itself lowered a state by up to 0.14 eV (2% of an ionisation energy), and which states had it isn't recorded. The shift can also miss much of a degenerate level's lowering, which matters most in small radicals of heavy metals. Adiabatic values and thresholds are for 0 K, with the same unscaled zero-point energies. Vertical ones have none. An affinity is positive where the anion lies below the neutral.", "neutrals_whose_search_was_refined_in_PBE0-D3(BJ)_in_dft": ["YCl2Br", "YCl2"]}, "checks_against_measurements": ["On 24 measured vertical ionisation energies of transition metals' compounds (d⁰ and d¹⁰ halides and oxides, metallocenes and two carbonyls), ωB97M-V is off by a mean of 0.22 eV (2.3%), which passes the limit of 5% that was set beforehand, as do its trends. It had no case like this one, so this counts as unchecked.", "On 23 measured adiabatic ionisation energies of transition metals' compounds (small oxides, carbonyls, Cp compounds and three monofluorides), ωB97M-V is off by a mean of 0.22 eV (2.9%), which passes the limit of 5% that was set beforehand, as do its trends. It had no case like this one, so this counts as unchecked.", "On 36 measured adiabatic electron affinities of transition metals' compounds (mostly oxides and carbonyls, with only two halides), ωB97M-V is off by a mean of 0.20 eV (9.8%), which passes the limit of 12% that was set beforehand, as do its trends. It had no case like this one, so this counts as unchecked.", "On 14 measured vertical detachment energies (two thirds of them of metal halides' closed-shell anions), ωB97M-V is off by a mean of 0.13 eV (2.7%), but that is too few to judge. It gave no value for 1 more. Its mean signed error is -2.0%, and its largest is 0.22 eV. Its differences between related molecules are 17% off, and 5 of the 5 that are clearly not zero have the right sign. The other methods' mean errors are PBE0-D3(BJ) 11.1% on 14, r²SCAN-D4 15.0% on 14, B2GP-PLYP-D3(BJ) 5.4% on 14, CCSD(T) 1.2% on 14.", "On 16 measured thresholds of dissociative ionisation (of halomethanes, three hydrides and three carbonyls), ωB97M-V is off by a mean of 0.25 eV (2.1%), which passes the limit of 3% that was set beforehand, as do its trends. It had no case like this one, so this counts as unchecked.", "Vertical affinities and the other thresholds have no check of their own."], "check_of_the_search": "120 of these molecules, of up to 25 atoms, were drawn at random and calculated again from other starts, with twice the search. Of 63 main-group ones, 59 kept their ionisation energies and adiabatic affinity within 0.05 eV (about 0.5% of an ionisation energy), and in 1 a value changed by over 0.2 eV or only one search found the ion. Of 57 with a transition metal, 54 kept their ionisation energies and adiabatic affinity within 0.05 eV (about 0.5% of an ionisation energy), and in none a value changed by over 0.2 eV or only one search found the ion.", "check_in_a_second_code": "Psi4 1.11 repeated ωB97M-V's single points for 56 small molecules drawn at random, from its own first guess and with no search for the electronic state. Of 99 adiabatic ionisation energies and affinities, 88 agree within 0.02 eV (about 0.2% of an ionisation energy, or 1% of an affinity), and 9 differ by over 0.1 eV. In 8 of those Psi4's total energies are the higher, as they would be if it stopped in a higher state. The median difference is 0.3 meV. ", "ionisation": {"vertical_ionisation_energy": {"eV": {"ωB97M-V": 10.89, "PBE0-D3(BJ)": 10.58, "r²SCAN-D4": 10.33, "B2GP-PLYP-D3(BJ)": 10.9, "CCSD(T)": 10.97}, "agreement": "They agree on its sign, and span 0.64 eV (6% of ωB97M-V's).", "of_which_eV": {"spin–orbit": -0.06}}, "adiabatic_ionisation_energy": {"eV": {"ωB97M-V": 10.17, "PBE0-D3(BJ)": 10.01, "r²SCAN-D4": 9.96, "B2GP-PLYP-D3(BJ)": 10.19, "CCSD(T)": 10.3}, "agreement": "They agree on its sign, and span 0.34 eV (3% of ωB97M-V's).", "of_which_eV": {"zero-point": 0.0, "spin–orbit": -0.01}}, "the_ion's_relaxation_from_the_neutral's_structure_in_ωB97M-V_eV": -0.76, "the_orbital_that_is_emptied_in_ωB97M-V": {"percent_on": {"Br 4p": 88, "Cl 3p": 8}, "rms_radius_Å": 1.7, "without_that_electron_it_is_a": "doublet"}}, "attachment": {"vertical_electron_affinity": {"eV": {"ωB97M-V": 1.37, "PBE0-D3(BJ)": 1.5, "r²SCAN-D4": 1.54, "B2GP-PLYP-D3(BJ)": 1.44, "CCSD(T)": 1.45}, "agreement": "They agree on its sign, and span 0.17 eV (12% of ωB97M-V's).", "of_which_eV": {"spin–orbit": 0.0}}, "adiabatic_electron_affinity": {"eV": {"ωB97M-V": 1.51, "PBE0-D3(BJ)": 1.59, "r²SCAN-D4": 1.64, "B2GP-PLYP-D3(BJ)": 1.57, "CCSD(T)": 1.6}, "agreement": "They agree on its sign, and span 0.13 eV (9% of ωB97M-V's).", "of_which_eV": {"zero-point": 0.01, "spin–orbit": 0.0}}, "anion's_vertical_detachment_energy": {"eV": {"ωB97M-V": 1.65, "PBE0-D3(BJ)": 1.75, "r²SCAN-D4": 1.76, "B2GP-PLYP-D3(BJ)": 1.71, "CCSD(T)": 1.73}, "agreement": "They agree on its sign, and span 0.11 eV (7% of ωB97M-V's).", "of_which_eV": {"spin–orbit": 0.0}}, "the_ion's_relaxation_from_the_neutral's_structure_in_ωB97M-V_eV": -0.12, "the_extra_electron's_orbital_in_the_relaxed_anion_in_ωB97M-V": {"percent_on": {"Y 5s": 42, "Y 4d": 39, "beyond the free atoms' filled and partly filled shells": 18}, "rms_radius_Å": 2.1, "without_that_electron_it_is_a": "singlet"}}, "breaking": {"a_threshold_is": "The least energy that an electron has to bring, for two parts at rest in their lowest forms. An ion can appear later than that, since no barrier or rate of breaking is calculated, and attachment happens only at the molecule's resonances, which aren't calculated either. A negative threshold means that the step gives out energy. To break a bond into neutrals or an ion pair, an electron usually has to excite the molecule first, which can take several eV more than the energy given. Only the breaks that are listed were calculated, and another, such as one within a ligand or the loss of H2 or HX, may need less.", "breaks": [{"parts": [{"species": "YClBr", "name": "bromochloroyttrium", "spins": {"YClBr": "doublet", "YClBr⁺": "singlet", "YClBr⁻": "singlet"}, "in_ωB97M-V_eV": {"adiabatic ionisation energy": 6.55, "adiabatic electron affinity": 1.64}}, {"species": "Cl", "name": "chlorine atom", "spins": {"Cl": "doublet", "Cl⁺": "triplet", "Cl⁻": "singlet"}, "in_ωB97M-V_eV": {"adiabatic ionisation energy": 12.99, "adiabatic electron affinity": 3.59}}], "thresholds": [{"bond dissociation energy at 0 K": "YCl2Br → YClBr + Cl", "eV": {"ωB97M-V": 5.35, "PBE0-D3(BJ)": 5.24, "r²SCAN-D4": 5.33, "B2GP-PLYP-D3(BJ)": 5.22, "CCSD(T)": 5.3}, "agreement": "They agree on its sign, and span 0.13 eV (2% of ωB97M-V's).", "of_which_eV": {"zero-point": -0.03, "spin–orbit": -0.04}}, {"dissociative ionisation": "e⁻ + YCl2Br → YClBr⁺ + Cl + 2 e⁻", "eV": {"ωB97M-V": 11.9, "PBE0-D3(BJ)": 11.79, "r²SCAN-D4": 11.82, "B2GP-PLYP-D3(BJ)": 11.82, "CCSD(T)": 11.93}, "agreement": "They agree on its sign, and span 0.14 eV (1% of ωB97M-V's).", "of_which_eV": {"zero-point": -0.02, "spin–orbit": -0.04}, "dissociation_energy_of_YCl2Br⁺_into_these_in_ωB97M-V_eV": 1.73}, {"dissociative ionisation": "e⁻ + YCl2Br → YClBr + Cl⁺ + 2 e⁻", "eV": {"ωB97M-V": 18.34, "PBE0-D3(BJ)": 18.21, "r²SCAN-D4": 18.36, "B2GP-PLYP-D3(BJ)": 18.11, "CCSD(T)": 18.21}, "agreement": "They agree on its sign, and span 0.25 eV (1% of ωB97M-V's).", "of_which_eV": {"zero-point": -0.03, "spin–orbit": -0.01}, "dissociation_energy_of_YCl2Br⁺_into_these_in_ωB97M-V_eV": 8.17}, {"dissociative attachment": "e⁻ + YCl2Br → YClBr⁻ + Cl", "eV": {"ωB97M-V": 3.71, "PBE0-D3(BJ)": 3.83, "r²SCAN-D4": 4.09, "B2GP-PLYP-D3(BJ)": 3.65, "CCSD(T)": 3.6}, "agreement": "They agree on its sign, and span 0.49 eV (13% of ωB97M-V's).", "of_which_eV": {"zero-point": -0.04, "spin–orbit": -0.04}, "dissociation_energy_of_YCl2Br⁻_into_these_in_ωB97M-V_eV": 5.21}, {"dissociative attachment": "e⁻ + YCl2Br → YClBr + Cl⁻", "eV": {"ωB97M-V": 1.76, "PBE0-D3(BJ)": 1.72, "r²SCAN-D4": 1.76, "B2GP-PLYP-D3(BJ)": 1.71, "CCSD(T)": 1.78}, "agreement": "They agree on its sign, and span 0.07 eV (4% of ωB97M-V's).", "of_which_eV": {"zero-point": -0.03, "spin–orbit": 0.0}, "dissociation_energy_of_YCl2Br⁻_into_these_in_ωB97M-V_eV": 3.27}, {"ion pair": "e⁻ + YCl2Br → YClBr⁺ + Cl⁻ + e⁻", "eV": {"ωB97M-V": 8.31, "PBE0-D3(BJ)": 8.27, "r²SCAN-D4": 8.25, "B2GP-PLYP-D3(BJ)": 8.31, "CCSD(T)": 8.4}, "agreement": "They agree on its sign, and span 0.15 eV (2% of ωB97M-V's).", "of_which_eV": {"zero-point": -0.02, "spin–orbit": 0.0}}]}, {"parts": [{"species": "YCl2", "name": "yttrium dichloride", "spins": {"YCl2": "doublet", "YCl2⁺": "singlet", "YCl2⁻": "singlet"}, "in_ωB97M-V_eV": {"adiabatic ionisation energy": 6.56, "adiabatic electron affinity": 1.59}}, {"species": "Br", "name": "bromine atom", "spins": {"Br": "doublet", "Br⁺": "triplet", "Br⁻": "singlet"}, "in_ωB97M-V_eV": {"adiabatic ionisation energy": 11.71, "adiabatic electron affinity": 3.23}}], "thresholds": [{"bond dissociation energy at 0 K": "YCl2Br → YCl2 + Br", "eV": {"ωB97M-V": 4.61, "PBE0-D3(BJ)": 4.6, "r²SCAN-D4": 4.7, "B2GP-PLYP-D3(BJ)": 4.61, "CCSD(T)": 4.64}, "agreement": "They agree on its sign, and span 0.10 eV (2% of ωB97M-V's).", "of_which_eV": {"zero-point": -0.03, "spin–orbit": -0.15}}, {"dissociative ionisation": "e⁻ + YCl2Br → YCl2⁺ + Br + 2 e⁻", "eV": {"ωB97M-V": 11.17, "PBE0-D3(BJ)": 11.18, "r²SCAN-D4": 11.22, "B2GP-PLYP-D3(BJ)": 11.24, "CCSD(T)": 11.28}, "agreement": "They agree on its sign, and span 0.11 eV (1% of ωB97M-V's).", "of_which_eV": {"zero-point": -0.02, "spin–orbit": -0.15}, "dissociation_energy_of_YCl2Br⁺_into_these_in_ωB97M-V_eV": 1.01}, {"dissociative ionisation": "e⁻ + YCl2Br → YCl2 + Br⁺ + 2 e⁻", "eV": {"ωB97M-V": 16.32, "PBE0-D3(BJ)": 16.35, "r²SCAN-D4": 16.51, "B2GP-PLYP-D3(BJ)": 16.28, "CCSD(T)": 16.31}, "agreement": "They agree on its sign, and span 0.23 eV (1% of ωB97M-V's).", "of_which_eV": {"zero-point": -0.03, "spin–orbit": -0.2}, "dissociation_energy_of_YCl2Br⁺_into_these_in_ωB97M-V_eV": 6.16}, {"dissociative attachment": "e⁻ + YCl2Br → YCl2⁻ + Br", "eV": {"ωB97M-V": 3.02, "PBE0-D3(BJ)": 3.24, "r²SCAN-D4": 3.51, "B2GP-PLYP-D3(BJ)": 3.09, "CCSD(T)": 3.0}, "agreement": "They agree on its sign, and span 0.51 eV (17% of ωB97M-V's).", "of_which_eV": {"zero-point": -0.04, "spin–orbit": -0.15}, "dissociation_energy_of_YCl2Br⁻_into_these_in_ωB97M-V_eV": 4.53}, {"dissociative attachment": "e⁻ + YCl2Br → YCl2 + Br⁻", "eV": {"ωB97M-V": 1.38, "PBE0-D3(BJ)": 1.34, "r²SCAN-D4": 1.37, "B2GP-PLYP-D3(BJ)": 1.38, "CCSD(T)": 1.38}, "agreement": "They agree on its sign, and span 0.04 eV (3% of ωB97M-V's).", "of_which_eV": {"zero-point": -0.03, "spin–orbit": 0.01}, "dissociation_energy_of_YCl2Br⁻_into_these_in_ωB97M-V_eV": 2.89}, {"ion pair": "e⁻ + YCl2Br → YCl2⁺ + Br⁻ + e⁻", "eV": {"ωB97M-V": 7.94, "PBE0-D3(BJ)": 7.92, "r²SCAN-D4": 7.89, "B2GP-PLYP-D3(BJ)": 8.01, "CCSD(T)": 8.02}, "agreement": "They agree on its sign, and span 0.13 eV (2% of ωB97M-V's).", "of_which_eV": {"zero-point": -0.02, "spin–orbit": 0.01}}]}], "notes": ["In ωB97M-V the lowest dissociative ionisation here is e⁻ + YCl2Br → YCl2⁺ + Br + 2 e⁻, at 11.17 eV. It's the lowest in the other methods too.", "In ωB97M-V the lowest dissociative attachment here is e⁻ + YCl2Br → YCl2 + Br⁻, at 1.38 eV. It's the lowest in the other methods too."]}, "structures": [{"species": "YCl2Br", "spin": "singlet", "in_ωB97X-D3(BJ)": {"parts": [{"part": "Y", "count": 1, "Hirshfeld_charge_e": 0.84}, {"part": "Cl", "count": 2, "distances_Å": {"Y–Cl": 2.429}, "Hirshfeld_charge_e": -0.29}, {"part": "Br", "count": 1, "distances_Å": {"Y–Br": 2.58}, "Hirshfeld_charge_e": -0.27}], "angles_degrees": {"Br–Y–Cl": [120], "Cl–Y–Cl": [119]}, "zero_point_energy_eV": 0.076, "harmonic_wavenumbers_cm⁻¹": "44 64 78 264 373 397", "atoms_Å": "Y 0.000 0.000 0.000; Cl -1.605 -1.040 -1.497; Cl 2.331 -0.671 -0.117; Br -0.758 1.809 1.676"}}, {"species": "YCl2Br⁺", "spin": "doublet", "⟨S²⟩_in_ωB97M-V": 0.76, "starts_relaxed": {"by the learned potential": 20, "by DFT": 8}, "in_ωB97X-D3(BJ)": {"parts": [{"part": "Y", "count": 1, "Hirshfeld_charge_e": 1.07, "Hirshfeld_spin": 0.01}, {"part": "Cl", "count": 1, "distances_Å": {"Y–Cl": 2.462}, "Hirshfeld_charge_e": -0.04, "Hirshfeld_spin": 0.36}, {"part": "Cl", "count": 1, "distances_Å": {"Y–Cl": 2.348}, "Hirshfeld_charge_e": -0.17, "Hirshfeld_spin": 0.0}, {"part": "Br", "count": 1, "distances_Å": {"Y–Br": 2.669}, "Hirshfeld_charge_e": 0.14, "Hirshfeld_spin": 0.63}], "angles_degrees": {"Br–Y–Cl": [66, 115], "Cl–Y–Cl": [117]}, "zero_point_energy_eV": 0.079, "harmonic_wavenumbers_cm⁻¹": "46 67 165 211 355 435", "atoms_Å": "Y 0.000 0.000 0.000; Cl -2.257 -0.757 -0.627; Cl 1.475 -1.641 0.803; Br -1.916 0.718 1.713"}}, {"species": "YCl2Br⁻", "spin": "doublet", "⟨S²⟩_in_ωB97M-V": 0.75, "starts_relaxed": {"by the learned potential": 20, "by DFT": 8}, "in_ωB97X-D3(BJ)": {"parts": [{"part": "Y", "count": 1, "Hirshfeld_charge_e": 0.18, "Hirshfeld_spin": 0.93}, {"part": "Cl", "count": 2, "distances_Å": {"Y–Cl": 2.506}, "Hirshfeld_charge_e": -0.4, "Hirshfeld_spin": 0.02}, {"part": "Br", "count": 1, "distances_Å": {"Y–Br": 2.663}, "Hirshfeld_charge_e": -0.39, "Hirshfeld_spin": 0.03}], "angles_degrees": {"Br–Y–Cl": [116], "Cl–Y–Cl": [115]}, "zero_point_energy_eV": 0.064, "harmonic_wavenumbers_cm⁻¹": "50 60 68 223 311 328", "atoms_Å": "Y 0.000 0.000 0.000; Cl -1.507 -0.685 -1.881; Cl 2.450 -0.296 -0.434; Br -0.702 2.210 1.309"}}], "run_times": ["ωB97X-D3(BJ) relaxations of a neutral species, with its vibrations, and its single points in four functionals and with spin–orbit coupling, and its ions at that structure, its Hartree–Fock orbitals and its dipole in small fields, in PySCF, 5 runs (1 to 4 atoms): 18 to 496 s each on 4 vCPUs (AMD EPYC).", "CCSD(T) in a quadruple-zeta basis, in PySCF, 12 runs (3 to 4 atoms): 49 to 1,135 s each on 8 vCPUs (AMD EPYC, Intel Xeon).", "search over the ions' shapes, conformers and spins, with the learned potential OrbMol-v2, 3 runs (3 to 4 atoms): 22 to 32 s each on 4 vCPUs (AMD EPYC).", "ωB97X-D3(BJ) relaxations of a cation, with its vibrations, and its single points in four functionals and with spin–orbit coupling, in PySCF, 5 runs (1 to 4 atoms): 14 to 1,169 s each on 4 vCPUs (AMD EPYC).", "ωB97X-D3(BJ) relaxations of an anion, with its vibrations, and its single points in four functionals and with spin–orbit coupling, in PySCF, 5 runs (1 to 4 atoms): 13 to 655 s each on 4 vCPUs (AMD EPYC).", "search over shapes, conformers and spins, with the learned potential OrbMol-v2 (3 atoms): 12 s on 4 vCPUs (AMD EPYC).", "CCSD(T) in a quadruple-zeta basis, in PySCF, 6 runs (1 atoms): 6 to 16 s each on 4 vCPUs (AMD EPYC)."]}